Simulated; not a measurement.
{"formula": "Ag15In4Sn", "space_group": "P4/mmm", "property": "electric field gradients and quadrupole couplings", "method": {"name": "r²SCAN", "program": "dft", "known_error": "In our tests on 74 crystals, 83 quadrupole couplings of various elements lay typically 10% from the measured ones, and within 25% four times in five, though small ones can be far off."}, "notes": ["Spin–orbit coupling is left out, which can move the gradients at and beside In and Sn. In our tests it moved some heavy elements' by next to nothing, and Bi's in Bi₂Se₃ by over half.", "The remaining notes are on the crystal's structure and ground state.", "r²SCAN puts grey tin, the reference for Sn, about 0.1 eV per atom too far below white tin, the metal (against the real difference in Mehl et al., arXiv:2010.07168). So a metal's formation energy can be about 0.1 eV too high for each Sn atom, as our fit to measured intermetallics also finds, with a wide scatter. That changes its energy above the hull only where elemental Sn is a competing phase."], "caution": "Some of these results are doubtful; see the notes after them.", "structure": {"cell": {"a": 4.191, "c": 21.002}, "sites": [["Ag", "1a", 0, 0, 0], ["Ag", "2e", 0, 0.5, 0.5], ["Ag", "2g", 0, 0, 0.2011], ["Ag", "2g", 0, 0, 0.4004], ["Ag", "4i", 0, 0.5, 0.1015], ["Ag", "4i", 0, 0.5, 0.3009], ["In", "2h", 0.5, 0.5, 0.201], ["In", "2h", 0.5, 0.5, 0.4005], ["Sn", "1c", 0.5, 0.5, 0]], "relaxed_in": "r²SCAN", "starting_structure": "a calculated one from the Alexandria database"}, "values": {"sites": null}, "ground_state": {"method": "r²SCAN", "program": "dft", "energy_above_hull_meV_per_atom": 20, "magnetic_order": "none"}, "notes_on_the_results": {"notes": ["The gradients are for atoms at rest. Vzz is the tensor's principal value of largest size, in 10²¹ V/m², and η its asymmetry. C_Q is the size of eQVzz/h, for ¹¹⁵In, which has spin 9/2 and Q = +772 mb (Stone, IAEA, INDC(NDS)-0833, 2021). A site's number counts its element's sites in the structure's order. None is given as a value, since a gradient at In didn't settle.", "The gradient at In1 didn't settle, since its Vzz of about −0.32 changes by 0.22 on a coarser mesh of k-points.", "The gradient at In2 didn't settle, since its Vzz of about −0.28 changes by 0.32 on a coarser mesh of k-points.", "Vzz at other sites: Ag1 −1.37, Ag2 −2.73, Ag3 −2.94, Ag4 −2.80, Ag5 −2.35, Ag6 −2.80, Sn +1.13. Vzz at Ag1 and Sn is unsure, since it changes much with the k-points.", "At another element's site that isn't called unsure, a coarser mesh of k-points may change the gradient by up to a quarter, or by 0.04 × 10²¹ V/m² where it is small."]}, "run_times": {"this_property": ["r²SCAN single point with electric field gradients, 2 runs (20 atoms): 18 s (288 k-points) and 25 s (484 k-points) on 16 vCPUs (Intel Xeon)."]}}